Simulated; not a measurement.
{"formula": "PdS", "space_group": "P4_2/m", "property": "self-trapping of a carrier as a small polaron", "of": {"carrier": "hole"}, "method": {"name": "r²SCAN supercell at one k-point, searched from several distortions in PBEsol, with the carrier's self-interaction avoided by taking its energy from an orbital of the distorted, neutral cell and its forces from a run with a twentieth of it", "program": "VASP 6.6.1, with our DFT code for the permittivities", "known_error": "In 34 cases in oxides and halides, of which only three were free holes, it agreed with measurement on whether a carrier traps itself."}, "caution": "Some of these results are doubtful; see the notes after them.", "values": {"trapping_energy_eV": 0.0}, "structure": {"cell": {"a": 6.474, "c": 6.636}, "sites": [["Pd", "2c", 0, 0.5, 0], ["Pd", "2e", 0, 0, 0.25], ["Pd", "4j", 0.4681, 0.2573, 0], ["S", "8k", 0.193, 0.3079, 0.2287]], "relaxed_in": "r²SCAN", "starting_structure": "a measured one from the Crystallography Open Database"}, "ground_state": {"method": "r²SCAN", "program": "our DFT code", "energy_above_hull_meV_per_atom": 0, "magnetic_order": "none"}, "notes_on_the_results": {"notes": ["The supercell has 64 atoms, and its images lie 11.3 Å apart. In that cell, at one mean-value k-point, away from Γ, VASP relaxed seven starting distortions with PBEsol, in which none bound the hole, and then the likeliest of them with r²SCAN. In r²SCAN, at that k-point, the undistorted cell's highest filled orbital is 79% on Pd and 21% on S, counting only what lies within spheres about the atoms.", "No self-trapped hole was found. From the likeliest starting structure it spread too far to count as localised in both functionals, even when the forces that it exerts on the atoms were artificially increased. So the trapping energy is given as 0. A large polaron, wider than the cell, isn't ruled out.", "A starting distortion around a single atom was calculated for Pd and S. Much of the valence-band top lies on Pd.", "The remaining notes are on the crystal's structure and ground state.", "In r²SCAN, a gap as narrow as this crystal's is often half the real one, or less."]}, "run_times": {"this_property": ["Our DFT code, r²SCAN single point (16 atoms, 36 k-points): 7 s on 4 vCPUs (Intel Xeon 6975P-C).", "Our DFT code, r²SCAN DFPT permittivity and Born charges with their ground state (16 atoms, 32 k-points): 11 min on 4 vCPUs (Intel Xeon Platinum 8488C).", "Our DFT code, r²SCAN DFPT Γ-point phonons with their ground state (16 atoms, 32 k-points): 68 min on 4 vCPUs (Intel Xeon Platinum 8259CL)."]}}